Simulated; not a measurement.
{"formula": "Ba6OSe3S2", "space_group": "C2/m", "property": "band gap", "method": {"name": "HSE06, without phonons or spin–orbit coupling, but for the values that name the coupling", "program": "dft", "known_error": "In our tests on 150 semiconductors to which it gave 1 to 4 eV, HSE06 missed the measured gap by 0.3 eV on average, and was up to about 1 eV too narrow in ionic ones."}, "notes": ["In our tests on 16 gaps under 4 eV, HSE06 with the coupling was 0.2 eV narrower than measured on average, and it can be 1 eV narrower in an ionic crystal.", "Coordinates of k are in the reciprocal axes of the conventional cell."], "structure": {"cell": {"a": 19.565, "b": 4.5, "c": 9.032, "beta": 103.54}, "sites": [["Ba", "4i", 0.1526, 0, 0.0807], ["Ba", "4i", 0.1689, 0, 0.5812], ["Ba", "4i", 0.4999, 0, 0.7749], ["O", "2a", 0, 0, 0], ["Se", "2c", 0, 0, 0.5], ["Se", "4i", 0.3305, 0, 0.1628], ["S", "4i", 0.3362, 0, 0.6701]], "relaxed_in": "r²SCAN+rVV10", "starting_structure": "a calculated one from the Alexandria database"}, "values": {"band_gap_eV": 2.77, "gap_type": "indirect", "valence_top_at": "Γ", "conduction_bottom_at": "zone-boundary point k = (1, 0, 0)", "least_direct_gap_eV": 2.88, "least_direct_gap_at": "zone-boundary point k = (1, 0, 0)", "band_gap_with_spin_orbit_eV": 2.67}, "ground_state": {"method": "r²SCAN+rVV10", "program": "dft", "energy_above_hull_meV_per_atom": 81, "band_gap_eV": 2.21, "magnetic_order": "none"}, "notes_on_the_results": {"notes": ["The gap with spin–orbit coupling is HSE06's, less the 0.10 eV that the coupling takes from the gap in r²SCAN on this structure."]}, "run_times": {"this_property": ["HSE06 single point with band energies (12 atoms, 30 k-points, bands at 5 k-points): 24 s on 16 vCPUs (AMD EPYC).", "r²SCAN single point, 2 runs (12 atoms): 11 s (24 k-points) and 27 s (108 k-points) on 4 vCPUs (AMD EPYC).", "r²SCAN single point with band energies, 2 runs (12 atoms, 24 k-points): 11 s (bands at 45 k-points) and 13 s (bands at 75 k-points) on 16 vCPUs (AMD EPYC).", "r²SCAN single point with band energies (12 atoms, 24 k-points, bands at 11 k-points): 15 s on 4 vCPUs (AMD EPYC).", "r²SCAN+SOC single point with band energies (12 atoms, 24 k-points, with a search for the band edges over many further k-points): 14 s on 16 vCPUs (AMD EPYC).", "Together these used 20 vCPU-minutes.", "Of these, the runs added for a study of the band edges with spin–orbit coupling (methods run: r²SCAN, r²SCAN+SOC) used 14 vCPU-minutes.", "A calculation may also rest on runs that weren't added for it."]}}